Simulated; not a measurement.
{"formula": "Sc2RuPdC", "space_group": "P4/mmm", "property": "Mössbauer parameters", "of": {"nucleus": "99Ru"}, "method": {"name": "r²SCAN", "program": "dft", "known_error": "In our tests its isomer shifts missed 11 measured ones by 0.06 mm/s on average, of a range of 1.9."}, "notes": ["The parameters are for atoms at rest. Velocities are for the γ ray of 89.4 keV. The coupling is eQVzz, for the excited level's tabulated quadrupole moment Q of +231 mb (Stone, IAEA, INDC(NDS)-0833, 2021).", "The isomer shift is against Ru metal, from the density at the nucleus by a straight line that is fitted to the measured shifts of 11 sites. Four of those are complex ions, which we calculated in salts of our own choice. We haven't compared this nucleus's calculated couplings with measured ones."], "values": {"sites": {"Ru": {"isomer_shift_mm_per_s": -0.05, "quadrupole_coupling_mm_per_s": -1.87, "Vzz_1e21_V_per_m2": -24.2, "asymmetry": 0, "Vzz_axis": "along c (towards a neighbouring C)"}}}, "structure": {"cell": {"a": 4.529, "c": 3.823}, "sites": [["Sc", "2e", 0, 0.5, 0.5], ["Ru", "1a", 0, 0, 0], ["Pd", "1c", 0.5, 0.5, 0], ["C", "1b", 0, 0, 0.5]], "relaxed_in": "r²SCAN", "starting_structure": "a calculated one from the Alexandria database"}, "ground_state": {"method": "r²SCAN", "program": "dft", "energy_above_hull_meV_per_atom": 100, "magnetic_order": "none"}, "notes_on_the_results": {"notes": ["By Löwdin's projections, Ru's d orbitals hold 7.21 electrons, and dxy + dx²−y² − (dxz + dyz)/2 − dz² is +0.62, with z along the axis of Vzz. These counts move charge from anions to cations, so they compare only between sites with like neighbours, and to about 0.03 electron. A positive imbalance makes Vzz more positive, but uneven p orbitals, which aren't counted, often outweigh it."]}, "run_times": {"this_property": ["r²SCAN single point with electric field gradients, 2 runs (5 atoms): 23 s (2,420 k-points) and 41 s (4,860 k-points) on 4 vCPUs (Intel Xeon).", "r²SCAN single point (5 atoms, 1,134 k-points): 16 s on 4 vCPUs (Intel Xeon).", "Together these used 5.3 vCPU-minutes."]}}